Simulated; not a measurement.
{"formula": "NaEu(SO4)2", "space_group": "P2_1/m", "property": "relaxed structure and formation energy", "method": {"name": "r²SCAN", "program": "dft", "known_error": "On oxides and halides in our tests, it missed measured formation enthalpies by 0.07 eV per atom and volumes by 1% on average. Its competing phases and elements may have used any of our builds. Put on one zero, their energies agreed within 0.13 meV per atom in nine of ten, but about one magnetic run in fifty ended in another state."}, "notes": ["The hull is built from a list of measured and predicted phases of these elements, in the same method. Most of those were relaxed by a learned potential and then loosely by DFT, which in a few left the potential's cell as it was.", "A label such as S1 counts that element's sites, in the structure's order.", "r²SCAN puts Eu's filled 4f levels too high, which narrows the gap of a compound of divalent Eu or closes it, and its volume can be 5% too small. It also binds trivalent Eu too weakly, by about 0.6 eV for each Eu atom beyond its usual error, in our test against measurement.", "Beside the open 4f shell of trivalent Ce, Eu or Yb, the gap in r²SCAN usually opens at the 4f levels, and was 4 to 8 times too narrow in our tests on five oxides.", "r²SCAN can choose the wrong magnetic order, or give one to a crystal that really has none."], "caution": "Some of these results are doubtful; see the notes after them.", "values": {"formation_energy_eV_per_atom": -2.093, "energy_above_hull_meV_per_atom": 0, "cohesive_energy_eV_per_atom": 4.75, "band_gap_eV": 0.41, "gap_is_direct": false, "least_direct_gap_eV": 0.51, "density_g_per_cm3": 3.89, "volume_Å3_per_atom": 13.06, "magnetic_order": "ferromagnetic", "kind_of_order_is_decided_in_this_method": false, "net_moment_μB_per_formula_unit": 6.0, "dimensions_of_bonding": 3, "is_polar": false, "nearest_neighbours_Å": {"S–O": 1.45, "Eu–O": 2.34, "Na–O": 2.34}, "neighbours": {"Na": "8 O at 2.34 to 2.75 Å", "Eu": "8 O at 2.34 to 2.64 Å", "S1 and S2": "4 O at 1.45 to 1.50 Å", "O1, O2 and O6": "1 S at 1.47 to 1.48 Å, 1 Eu at 2.34 to 2.49 Å and 1 Na at 2.65 to 2.75 Å", "O3": "1 S at 1.45 Å and 2 Na at 2.47 and 2.57 Å", "O4": "1 S at 1.50 Å and 2 Eu at 2.48 and 2.64 Å", "O5": "1 S at 1.49 Å, 1 Na at 2.34 Å and 1 Eu at 2.40 Å"}, "shortest_distances_of_other_pairs_Å": {"Na–Eu": 3.98}, "lowest_mixture_of_other_formulas": [{"formula": "Eu2(SO4)3", "space_group": "C2/c", "share_of_atoms": 0.708, "formation_energy_eV_per_atom": -2.111, "structure_is_by_analogy": true}, {"formula": "Na2SO4", "space_group": "Fddd", "share_of_atoms": 0.292, "formation_energy_eV_per_atom": -1.969, "structure_is_from": "the Materials Project"}], "energy_above_that_mixture_meV_per_atom": -23}, "structure": {"cell": {"a": 4.73, "b": 7.016, "c": 9.519, "beta": 96.96}, "sites": [["Na", "2e", 0.1439, 0.25, 0.3359], ["Eu", "2e", 0.1502, 0.25, 0.8172], ["S", "2e", 0.6437, 0.25, 0.0734], ["S", "2e", 0.6667, 0.25, 0.5794], ["O", "2e", 0.3318, 0.25, 0.0734], ["O", "2e", 0.3653, 0.25, 0.608], ["O", "2e", 0.6776, 0.25, 0.4279], ["O", "2e", 0.6938, 0.25, 0.9205], ["O", "4f", 0.1832, 0.5826, 0.3489], ["O", "4f", 0.2252, 0.5801, 0.8557]], "relaxed_in": "r²SCAN", "before_relaxation": {"source": "a guess, made by putting other elements into another crystal's structure, and relaxing or resizing it with learned potentials", "space_group": "P2_1/m", "cell": {"a": 4.789, "b": 7.058, "c": 9.933, "beta": 97.17}, "sites": [["Na", "2e", 0.1231, 0.25, 0.3533], ["Eu", "2e", 0.1661, 0.25, 0.8232], ["S", "2e", 0.6519, 0.25, 0.0714], ["S", "2e", 0.6749, 0.25, 0.5959], ["O", "2e", 0.3422, 0.25, 0.0634], ["O", "2e", 0.3788, 0.25, 0.6275], ["O", "2e", 0.6696, 0.25, 0.4501], ["O", "2e", 0.718, 0.25, 0.9283], ["O", "4f", 0.1762, 0.584, 0.338], ["O", "4f", 0.2278, 0.5815, 0.8559]]}}, "notes_on_the_results": {"notes": ["DFT reaches this structure both by itself and after a learned potential has taken the relaxation's first steps. No distortion of lower symmetry was looked for, except any that an order of spins or orbitals brings, so the crystal may be unstable against one.", "Through its 8 O, Na shares edges with 2 Eu and 2 S, and corners with 2 Na, 2 Eu and 4 S. Through its 8 O, Eu shares edges with 2 Na and 2 S, and corners with 2 Na, 2 Eu and 4 S. Through its 4 O, S1 shares edges with 1 Na and 1 Eu, and corners with 1 Na and 3 Eu. Through its 4 O, S2 shares edges with 1 Na and 1 Eu, and corners with 3 Na and 1 Eu.", "The formation energy is relative to bcc Na, distorted bcc Eu (antiferromagnetic in r²SCAN), orthorhombic S₈ and O₂ molecules.", "Another structure of this formula, one built by analogy with a form of NaNdS₂O₈, in space group P-1, lies 2 meV per atom below the crystal, which counts as a tie, and its volume is about 4% smaller.", "Its Eu has a moment of about 6 μB, which marks it as trivalent, or nearly so. The real trivalent ion has no moment in its ground state, since its orbital moment, which is left out here, cancels its spin. r²SCAN also puts its one empty majority-spin 4f level at or just above the Fermi level, which closes any real gap or makes it far too narrow.", "The magnetic order is undecided, since the lowest states are too close to rank with confidence.", "A distortion to a lower symmetry shifts atoms by up to 0.04 Å, which is averaged out in the structure that is given.", "The band gap is indirect, from the zone-boundary point k = (0.5, 0.5, 0) to the zone-boundary point k = (0, 0, 0.5). Both edges of the gap belong to the majority spin. The least direct gap within one spin lies at a point near k = (0.45, 0.08, −0.21). Here k is in the reciprocal axes of the conventional cell."]}, "run_times": {"relaxation_and_ground_state": ["The learned potential PET-OMat, first guess at the structure, which DFT may not use (24 atoms): 12 s on 4 vCPUs (AMD EPYC).", "r²SCAN single point, 2 runs (24 atoms, 30 k-points, spin-polarised): 56 to 64 s each on 4 vCPUs (Intel Xeon).", "r²SCAN single point, 20 runs (spin-polarised): from 6 s (24 atoms, 54 k-points, light settings) to 58 s (48 atoms, 64 k-points) on 16 vCPUs, summing to 7.7 min.", "r²SCAN relaxation, 5 runs (spin-polarised): from 10 s (24 atoms, 30 k-points, 6 steps) to 86 s (24 atoms, 60 k-points, 7 steps) on 16 vCPUs, summing to 3.9 min.", "r²SCAN single point with band energies, 2 runs (24 atoms, 126 k-points, spin-polarised): 76 s (bands at 210 k-points) and 2.4 min (bands at 83 k-points) on 16 vCPUs (Intel Xeon).", "Together these used 4.2 vCPU-hours."]}}